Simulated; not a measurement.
{"formula": "KSi2N3", "space_group": "Cmc2_1", "property": "band gap under pressure", "method": {"name": "r²SCAN, from cells of slightly less and more volume with the shape and atoms relaxed, at 0 K", "program": "dft", "known_error": "In our tests of r²SCAN on nine mostly stiff crystals without moments, the gap's dE/d ln V was on average 1.0 eV from the measured one and its dE/dP 7 meV per GPa, though a soft crystal's error per GPa can be many times that."}, "notes": ["The remaining notes are on the crystal's structure and ground state.", "The gap in r²SCAN is typically 20 to 30% too narrow, by our tests."], "caution": "Some of these results are doubtful; see the notes after them.", "values": {"gap_slope_with_pressure_meV_per_GPa": 3.8, "gap_slope_with_log_volume_eV": -0.76, "least_direct_gap_slope_with_log_volume_eV": null, "hydrostatic_bulk_modulus_GPa": 199}, "structure": {"cell": {"a": 9.486, "b": 5.659, "c": 5.002}, "sites": [["K", "4a", 0, 0.148, 0], ["Si", "8b", 0.1745, 0.3592, 0.4929], ["N", "4a", 0, 0.3289, 0.5055], ["N", "8b", 0.2385, 0.3811, 0.1578]], "relaxed_in": "r²SCAN", "starting_structure": "a calculated one from the Materials Project"}, "ground_state": {"method": "r²SCAN", "program": "dft", "energy_above_hull_meV_per_atom": 21, "band_gap_eV": 4.28, "magnetic_order": "none"}, "notes_on_the_results": {"notes": ["With 2% less and more volume (steps of 0.02 in ln V), and the shape and atoms relaxed, the pressure changes by +4.15 and −3.82 GPa, which is a bulk modulus of 199 GPa. Each 1% of volume changes a by 0.29%, b by 0.36% and c by 0.35%.", "The r²SCAN gap changes by +14 meV when squeezed and by −17 meV when stretched, so dE/d ln V is −0.76 eV and dE/dP is 3.8 meV per GPa.", "The least direct gap changes by +9 meV when squeezed and by −37 meV when stretched. Those make no single slope. The squeezed side alone gives a dE/d ln V of −0.46 eV and the stretched side −1.83, and neither counts as a result.", "A slope of under 1 eV in the volume is within the method's error, so even its sign is unsure.", "The remaining notes are on the crystal's structure and ground state.", "The crystal lies 21 meV per atom above another structure of this formula, one built by analogy with a form of KSi₂P₃, in space group C2/c."]}, "run_times": {"this_property": ["r²SCAN relaxation in a fixed cell, 6 runs (12 atoms, 288 k-points): from 6 s to 14 s (both of those: 4 steps) on 16 vCPUs, summing to 59 s.", "r²SCAN single point with band energies, 3 runs (12 atoms, 72 k-points, bands at 53 k-points): 18 s each on 4 vCPUs (Intel Xeon), summing to 54 s.", "Together these used 19 vCPU-minutes."]}}